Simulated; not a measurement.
{"formula": "CaAu2Ga", "space_group": "Pnma", "property": "electric field gradients and quadrupole couplings", "method": {"name": "r²SCAN", "program": "dft", "known_error": "These runs use's own PAW data, which differ from the ground state's."}, "notes": ["The gradients are for atoms at rest. Vzz is the tensor's principal value of largest size. A coupling is the size of eQVzz/h, for the isotope's tabulated quadrupole moment Q (Stone, IAEA, INDC(NDS)-0833, 2021).", "Spin–orbit coupling is left out, which can move the gradients at and beside Au. In our tests it moved some heavy elements' by next to nothing, and Bi's in Bi₂Se₃ by over half."], "caution": "Some of these results are doubtful; see the notes after them.", "values": {"sites": {"Ca": {"Vzz_1e21_V_per_m2": -1.43, "asymmetry": 0.36, "isotope": "43Ca", "quadrupole_coupling_size_MHz": 1.41, "highest_NQR_line_MHz": 0.299}, "Au": {"Vzz_1e21_V_per_m2": -24.6, "asymmetry": 0.49, "Vzz_axis": "towards a neighbouring Ga", "isotope": "197Au", "quadrupole_coupling_size_MHz": 326, "highest_NQR_line_MHz": 169}, "Ga": {"Vzz_1e21_V_per_m2": 5.79, "asymmetry": 0.19, "isotope": "69Ga", "quadrupole_coupling_size_MHz": 24.0, "highest_NQR_line_MHz": 12.0}}}, "structure": {"cell": {"a": 7.623, "b": 7.207, "c": 5.919}, "sites": [["Ca", "4c", 0.0245, 0.25, 0.1485], ["Au", "8d", 0.186, 0.0525, 0.5795], ["Ga", "4c", 0.3745, 0.25, 0.8586]], "relaxed_in": "r²SCAN", "starting_structure": "a calculated one from the Open Quantum Materials Database"}, "ground_state": {"method": "r²SCAN", "program": "dft", "energy_above_hull_meV_per_atom": 0, "magnetic_order": "none"}, "notes_on_the_results": {"notes": ["By Löwdin's projections in the DFT code, Au's d orbitals hold 9.64 electrons, and dxy + dx²−y² − (dxz + dyz)/2 − dz² is +0.07, with z along the axis of Vzz. These counts move charge from anions to cations, so they compare only between sites with like neighbours, and to about 0.03 electron. A positive imbalance makes Vzz more positive, but uneven p orbitals, which aren't counted, often outweigh it.", "The gradient at Au is less sure than the known error says. Those of linear gold(I) were 11 to 38% too small, and those of square-planar gold(III) up to 1.9 mm/s off, most of all where the measured one is near zero.", "At Ca and Ga, a coarser mesh of k-points may change the gradient by up to a quarter, or by 0.04 × 10²¹ V/m² where it is small."]}, "run_times": {"this_property": ["r²SCAN single point with electric field gradients (16 atoms, 576 k-points): 1.7 min on 4 vCPUs (Intel Xeon).", "r²SCAN single point with electric field gradients on a coarser k-mesh as a check (16 atoms, 300 k-points): 87 s on 4 vCPUs (Intel Xeon).", "r²SCAN single point (16 atoms, 300 k-points): 23 s on 16 vCPUs (AMD EPYC).", "Together these used 19 vCPU-minutes."]}}